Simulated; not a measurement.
{"formula": "Ba2LaGeS5", "space_group": "Cmc2_1", "property": "electric field gradients and quadrupole couplings", "method": {"name": "r²SCAN+rVV10", "program": "dft", "known_error": "In our tests on 74 crystals, 83 quadrupole couplings of various elements lay typically 10% from the measured ones, and within 25% four times in five, though small ones can be far off."}, "notes": ["The gradients are for atoms at rest. Vzz is the tensor's principal value of largest size. A coupling is the size of eQVzz/h, for the isotope's tabulated quadrupole moment Q (Stone, IAEA, INDC(NDS)-0833, 2021). A site's number counts its element's sites in the structure's order."], "caution": "Some of these results are doubtful; see the notes after them.", "values": {"sites": {"Ba1": {"Vzz_1e21_V_per_m2": 4.97, "asymmetry": 0.18, "isotope": "137Ba", "quadrupole_coupling_size_MHz": 28.3, "highest_NQR_line_MHz": 14.2}, "Ba2": {"Vzz_1e21_V_per_m2": -7.96, "asymmetry": 0.48, "isotope": "137Ba", "quadrupole_coupling_size_MHz": 45.4, "highest_NQR_line_MHz": 23.6}, "La": {"Vzz_1e21_V_per_m2": 7.18, "asymmetry": 0.01, "Vzz_axis": "at 69° to its shortest bond (to S)", "isotope": "139La", "quadrupole_coupling_size_MHz": 35.7, "highest_NQR_line_MHz": 7.66}, "Ge": {"Vzz_1e21_V_per_m2": -9.51, "asymmetry": 0.29, "isotope": "73Ge", "quadrupole_coupling_size_MHz": 45.1, "highest_NQR_line_MHz": 7.46}, "S1": {"Vzz_1e21_V_per_m2": 17.7, "asymmetry": 0.22, "isotope": "33S", "quadrupole_coupling_size_MHz": 29.7, "highest_NQR_line_MHz": 14.9}, "S2": {"Vzz_1e21_V_per_m2": -0.56, "asymmetry": 0.61, "isotope": "33S", "quadrupole_coupling_size_MHz": 0.94, "highest_NQR_line_MHz": 0.498}, "S3": {"Vzz_1e21_V_per_m2": 10.3, "asymmetry": 0.15, "isotope": "33S", "quadrupole_coupling_size_MHz": 17.3, "highest_NQR_line_MHz": 8.67}, "S4": {"Vzz_1e21_V_per_m2": -2.12, "asymmetry": 0.14, "isotope": "33S", "quadrupole_coupling_size_MHz": 3.55, "highest_NQR_line_MHz": 1.78}, "S5": {"Vzz_1e21_V_per_m2": 13.2, "asymmetry": 0.05, "isotope": "33S", "quadrupole_coupling_size_MHz": 22.1, "highest_NQR_line_MHz": 11.0}}}, "structure": {"cell": {"a": 4.377, "b": 17.887, "c": 12.665}, "sites": [["Ba", "4a", 0, 0.1155, 0], ["Ba", "4a", 0, 0.1262, 0.3505], ["La", "4a", 0, 0.1989, 0.656], ["Ge", "4a", 0, 0.4517, 0.2573], ["S", "4a", 0, 0.0319, 0.6864], ["S", "4a", 0, 0.2981, 0.0114], ["S", "4a", 0, 0.3249, 0.3133], ["S", "4a", 0, 0.3517, 0.6746], ["S", "4a", 0, 0.4954, 0.9177]], "relaxed_in": "r²SCAN+rVV10", "starting_structure": "a calculated one from the Alexandria database"}, "ground_state": {"method": "r²SCAN+rVV10", "program": "dft", "energy_above_hull_meV_per_atom": 69, "magnetic_order": "none"}, "notes_on_the_results": {"notes": ["Among the atoms of La, Vzz lies along 2 different directions.", "At Ba1, Ba2, Ge, S1, S2, S3, S4 and S5, a coarser mesh of k-points may change the gradient by up to a quarter, or by 0.04 × 10²¹ V/m² where it is small."]}, "run_times": {"this_property": ["r²SCAN+rVV10 single point with electric field gradients, 2 runs (18 atoms): 26 s (180 k-points) and 45 s (432 k-points) on 16 vCPUs (AMD EPYC)."]}}